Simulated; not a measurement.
{"material": "amorphous B₅₈Al₄₂ oxide", "nominal_atomic_percent": {"Al": 16.8, "B": 23.2, "O": 60.0}, "how_its_cells_were_made": "The learned potential PET-MAD-S 1.6 cooled 6 melts of about 100 atoms (starting temperature 3300 to 3700 K) at 92 to 100 K/ps, with its pressure corrected to DFT's, to 45% of their starting temperature, and then to 300 K in a few ps. VASP, in r²SCAN+rVV10 without spin, then relaxed each glass's atoms and volume at 0 K. Springs kept the hot anions from pairing. So fast a quench leaves more disorder than a real glass has, and the composition may really crystallise or unmix.", "cell": "Number 3 of 6. One cell's values scatter about the glass's.", "atoms_in_the_cell": {"Al": 17, "B": 23, "O": 60}, "structure": {"method": "A learned potential's quench, last relaxed in r²SCAN+rVV10 by our DFT code.", "cubic_cell_side_angstrom": 10.465, "positions_angstrom": {"Al": [[1.82, 3.18, 10.39], [7.34, 1.25, 0.21], [0.79, 7.31, 9.18], [2.86, 3.99, 3.28], [9.62, 8.06, 4.28], [1.44, 10.28, 3.48], [9.68, 5.97, 6.9], [7.41, 6.68, 2.09], [10.2, 3.19, 2.95], [1.82, 10.21, 6.24], [5.97, 9.15, 9.13], [6.9, 9.35, 5.77], [5.51, 4.24, 4.14], [2.18, 5.21, 8.24], [4.26, 6.65, 2.58], [8.89, 0.15, 3.43], [5.19, 1.69, 2.52]], "B": [[5.43, 1.57, 8.51], [9.43, 2.75, 0.68], [2.67, 5.94, 5.64], [3.08, 5.14, 0.68], [7.31, 3.31, 2.07], [2.96, 0.94, 1.19], [3.7, 10.4, 7.8], [9.69, 6.11, 0.37], [3.48, 8.12, 8.8], [7.5, 7.69, 7.88], [6.13, 1.41, 5.07], [9.4, 1.23, 7.55], [10.14, 9.47, 7.89], [8.26, 3.46, 7.1], [5.96, 3.09, 6.84], [0.99, 2.7, 7.42], [6.06, 6.84, 4.56], [1.32, 2.31, 4.97], [7.46, 6.35, 10.02], [0.56, 5.93, 4.33], [7.67, 9.47, 1.08], [9.64, 6.08, 2.93], [2.95, 8.12, 4.46]], "O": [[6.24, 0.49, 6.02], [6.85, 8.89, 7.55], [1.31, 0.96, 4.94], [0.46, 9.33, 6.78], [1.82, 5.37, 4.64], [6.09, 5.62, 5.11], [4.88, 0.23, 8.51], [8.35, 9.41, 4.73], [6.27, 1.1, 3.76], [6.75, 5.96, 0.6], [2.38, 9.36, 4.75], [5.0, 2.47, 7.57], [1.43, 2.96, 3.73], [1.31, 3.04, 6.12], [4.29, 2.88, 3.43], [8.52, 6.81, 3.55], [2.54, 7.15, 8.91], [4.57, 8.24, 9.54], [6.37, 1.84, 9.37], [3.0, 0.77, 7.04], [0.49, 6.49, 0.22], [6.54, 2.34, 1.45], [8.09, 0.12, 1.78], [3.19, 9.12, 7.84], [1.42, 3.44, 8.47], [2.51, 4.19, 1.55], [5.94, 2.82, 5.43], [6.85, 4.16, 2.97], [10.08, 4.85, 3.65], [0.26, 1.56, 7.65], [4.28, 0.69, 1.49], [8.9, 1.95, 10.25], [10.35, 9.5, 3.41], [0.38, 6.87, 3.21], [6.97, 9.93, 10.38], [0.58, 6.01, 8.0], [5.94, 6.93, 3.08], [3.32, 7.95, 3.2], [3.78, 6.2, 1.0], [2.78, 4.69, 9.86], [2.64, 1.68, 0.08], [1.98, 0.49, 2.04], [10.31, 8.73, 9.0], [6.99, 7.31, 9.11], [5.99, 8.03, 5.18], [8.42, 2.08, 7.16], [3.02, 5.23, 6.73], [9.14, 5.85, 1.61], [3.03, 7.25, 5.51], [10.35, 6.67, 5.41], [7.87, 8.23, 1.39], [9.26, 4.3, 6.87], [8.42, 7.15, 7.12], [6.95, 3.87, 7.3], [9.1, 10.4, 7.84], [4.07, 5.23, 3.6], [8.79, 6.0, 9.78], [0.27, 3.1, 0.95], [8.67, 3.34, 1.74], [9.5, 1.75, 3.62]]}}, "density": {"method": "The volume that VASP's r²SCAN+rVV10 gave after the learned potential's quench.", "known_error": "It was 4% from the measured density (root mean square) in 45 oxide glasses and dense films.", "g_per_cm3": 2.42}, "thermal_conductivity": {"method": "Calculated by the harmonic theory of Allen and Feldman, in r²SCAN+rVV10 without spin, by our plane-wave PAW DFT code. That relaxed the cell's atoms again at its volume, to 0.003 eV/Å, and found its force constants by perturbation theory, at 500 eV and Γ. They were interpolated to 4×4×4 wavevectors, with the long-ranged forces of the Born charges. A mode's diffusivity sums its couplings to the others by the heat flux, and we gave that sum's delta function a Gaussian's standard deviation of 1.8 meV, which is four spacings of the lower half of the modes. The modes have Bose–Einstein statistics, and the structure is frozen at every temperature. Anharmonicity, the long free paths of sound waves, any electrons' heat and a film's interfaces are left out.", "known_error": "It usually reads low, and it failed its check on films. For about 55 bulk oxide glasses at room temperature, it gave a median 0.8 of the measured value, and 0.65 to 1.1 for eight in ten. About a quarter of those were measured as diffusivities, which we multiplied by our own heat capacities. For 19 oxide and nitride films the median was 0.8 too, but that range was 0.5 to 1.6, and it predicted the changes between one laboratory's films no better than assuming none. In–Zn and In–Ga–Zn oxides read 0.45 to 0.75, and no oxide of Hf or Zr could be checked. Other temperatures are nearly unchecked, and the cold values can be much lower still, as Si₃N₄'s was at 100 K.", "at_300_k_w_per_m_k": 0.834, "along_x_y_and_z_at_300_k_w_per_m_k": [0.794, 0.89, 0.817], "by_temperature_w_per_m_k": {"100 K": 0.391, "150 K": 0.555, "200 K": 0.676, "250 K": 0.766, "300 K": 0.834, "400 K": 0.929, "500 K": 0.99, "600 K": 1.03}}, "dielectric_response": {"method": "Perturbation theory in r²SCAN+rVV10 by our DFT code, on a shifted 2×2×2 mesh, with the ions' part from the harmonic modes at Γ. One soft mode can dominate that part in a cell.", "known_error": "These weren't themselves checked against measurements. In 356 oxide cells both constants were a median 2% above those of a method in VASP, whose static constant erred by about 25% against measured oxides. That one was 1.6 to 1.8 times too high for five of nine films with much La or Zr, and only 0.4 to 0.6 of the four highest measured constants, those of Nb₂O₅, SrTa₂O₆, LaLuO₃ and a bismuth borate.", "electronic_dielectric_constant": 2.42, "static_dielectric_constant": 5.4, "mean_born_charges_e": {"Al": 2.79, "B": 2.16, "O": -1.62}}, "run_times": ["r²SCAN+rVV10 relaxation, perturbation theory with a field and Allen–Feldman sums in our DFT code (100 atoms): 382 s on 16 vCPUs (AMD EPYC)."]}